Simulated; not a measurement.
{"formula": "ZrRh5In2", "space_group": "I4/mmm", "property": "plasma frequency and Fermi velocity", "method": {"name": "r²SCAN", "program": "The DFT code and BoltzTraP2 26.3.1", "known_error": "In our tests on 28 metals, its plasma frequencies missed the measured ones by 13% in the median and were mostly too high, most of all in the magnets Fe and FeSn, at 1.7 and 2.6 times the measured."}, "notes": ["BoltzTraP2 interpolated the bands from 387 irreducible k-points. The sums over the Fermi surface are at 300 K, without spin–orbit coupling. The plasma frequency is Drude's, unscreened. All electrons are taken to have one mean free path λ, which isn't calculated. Correlations that make electrons heavier are left out."], "values": {"plasma_frequency_eV": 2.71, "rms_fermi_velocity_1e5_m_per_s": 2.55, "resistivity_times_mean_free_path_1e-16_ohm_m2": 19.7, "lowest_plasma_frequency_eV": 1.77, "highest_plasma_frequency_eV": 3.08, "resistivity_times_mean_free_path_along_best_axis_1e-16_ohm_m2": 15.3, "resistivity_times_mean_free_path_along_worst_axis_1e-16_ohm_m2": 46.9}, "structure": {"cell": {"a": 4.176, "c": 14.575}, "sites": [["Zr", "2a", 0, 0, 0], ["Rh", "2b", 0, 0, 0.5], ["Rh", "8g", 0, 0.5, 0.1253], ["In", "4e", 0, 0, 0.25]], "relaxed_in": "r²SCAN", "starting_structure": "a calculated one from the Alexandria database"}, "ground_state": {"method": "r²SCAN", "program": "dft", "energy_above_hull_meV_per_atom": 88, "magnetic_order": "none"}, "notes_on_the_results": {"notes": ["The plasma frequency is 3.08 eV in the ab plane and 1.77 along c, with a root mean square of 2.71. On their own k-mesh, these sums have 0.69 states per eV and atom at the Fermi level.", "The resistivity times λ is 15.3 × 10⁻¹⁶ Ω m² in the ab plane and 46.9 along c, with a harmonic mean of 19.7."]}, "run_times": {"this_property": ["r²SCAN single point with band energies, 2 runs (8 atoms, 400 k-points): 8 s (bands at 65 k-points) and 11 s (bands at 161 k-points) on 4 vCPUs (AMD EPYC).", "r²SCAN single point with band energies, 3 runs (8 atoms, 400 k-points): from 9 s to 10 s (both of those: bands at 320 k-points) on 16 vCPUs (AMD EPYC), summing to 29 s.", "BoltzTraP2, band interpolation and Boltzmann transport, 3 runs (8 atoms, 7 bands): from 3 s (65 irreducible k-points) to 5 s (387 irreducible k-points) on 4 vCPUs (AMD EPYC), summing to 11 s.", "Together these used 9.7 vCPU-minutes."]}}